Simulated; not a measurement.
{"formula": "Fe5CoSi2", "space_group": "P-4m2", "property": "magnetic moments under pressure", "method": {"name": "r²SCAN, from cells of slightly less and more volume with the shape and atoms relaxed, at 0 K", "program": "dft", "known_error": "In our tests of r²SCAN on three strongly magnetic metals, the net moment's fall with pressure was within 12% of the measured one in two of them, but three times too small in YFe₂, and in 29 crystals whose d ln m/d ln V was 1 or more, another meta-GGA found no magnetic order in half, and typically differed by a factor of two in the rest."}, "notes": ["The remaining notes are on the crystal's structure and ground state.", "r²SCAN puts the magnetic metals Cr, Fe and Co too low in energy beside many of their compounds, so one that has been made can seem unstable, most of all where that element is among its competing phases.", "r²SCAN can give a metal moments that are too large, or that the real one lacks, and can choose the wrong order."], "values": {"log_moment_slope_with_log_volume": 1.27, "hydrostatic_bulk_modulus_GPa": 182}, "structure": {"cell": {"a": 3.98, "c": 5.56}, "sites": [["Fe", "1a", 0, 0, 0], ["Fe", "1b", 0.5, 0.5, 0], ["Fe", "1c", 0.5, 0.5, 0.5], ["Fe", "2g", 0, 0.5, 0.2495], ["Co", "1d", 0, 0, 0.5], ["Si", "2g", 0, 0.5, 0.7427]], "relaxed_in": "r²SCAN", "starting_structure": "a guess, made by putting other elements into another crystal's structure, and relaxing or resizing it with learned potentials"}, "ground_state": {"method": "r²SCAN", "program": "dft", "energy_above_hull_meV_per_atom": 11, "magnetic_order": "ferromagnetic"}, "notes_on_the_results": {"notes": ["With 2% less and more volume (steps of 0.02 in ln V), and the shape and atoms relaxed, in the same magnetic order, the pressure changes by +3.65 and −3.64 GPa, which is a bulk modulus of 182 GPa. Each 1% of volume changes a by 0.37% and c by 0.25%.", "The integral of the spin density's size, which is 1.74 μB per atom, changes by −2.88% when squeezed and by +2.19% when stretched, so d ln m/d ln V is 1.27. The net moment changes by −0.380 and +0.272 μB per formula unit."]}, "run_times": {"this_property": ["r²SCAN relaxation in a fixed cell, 7 runs (8 atoms, 972 k-points, spin-polarised): from 15 s (1 step) to 33 s (4 steps) on 16 vCPUs (AMD EPYC), summing to 3.0 min."]}}